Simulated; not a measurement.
{"formula": "ZrFe2CP", "space_group": "Cmcm", "property": "relaxed structure and formation energy", "method": {"name": "r²SCAN", "program": "dft", "known_error": "On magnetic metals in our tests, it missed measured formation enthalpies by 0.08 eV per atom and volumes by 2% on average. Its competing phases and elements may have used one too. Put on one zero, their energies agreed within 0.13 meV per atom in nine of ten, but about one magnetic run in fifty ended in another state."}, "notes": ["A learned potential took the relaxation's first steps, and DFT finished it. No distortion of lower symmetry was looked for, except any that an order of spins or orbitals brings, so the crystal may be unstable against one.", "The hull is built from a list of measured and predicted phases of these elements, in the same method. Most of those were relaxed by a learned potential and then loosely by DFT, which in a few left the potential's cell as it was.", "In our tests the cohesive energies of 22 transition metals missed by 0.4 eV per atom on average, and a compound carries its elements' errors in proportion.", "The states at the Fermi level are averaged over about 0.1 eV.", "Our list of phases has no other structure of this formula, so none was compared.", "r²SCAN puts the magnetic metals Cr, Fe and Co too low in energy beside many of their compounds, so one that has been made can seem unstable, most of all where that element is among its competing phases. In our tests, the formation energies of CoSb, Co₂P, Zr₂Co, HfCo₂, FeGe, FeSi and Cr₃Si lay about 0.1 to 0.2 eV per atom above measured ones, but those of Pt's alloys with Cr or Fe (CrPt₃, FePt, FePt₃ and Fe₃Pt) lay about as far below.", "r²SCAN can give a metal moments that are too large, or that the real one lacks, and can choose the wrong order."], "structure": {"cell": {"a": 3.389, "b": 10.732, "c": 6.657}, "sites": [["Zr", "4c", 0, 0.4671, 0.25], ["Fe", "8f", 0, 0.1676, 0.0522], ["C", "4a", 0, 0, 0], ["P", "4c", 0, 0.7375, 0.25]], "relaxed_in": "r²SCAN", "before_relaxation": {"source": "a calculated one, made by putting other elements into a structure from the Materials Project or the Crystallography Open Database and relaxing it with the learned potential PET-OMat", "space_group": "Cmcm", "cell": {"a": 3.517, "b": 10.286, "c": 6.527}, "sites": [["Zr", "4c", 0, 0.4573, 0.25], ["Fe", "8f", 0, 0.1675, 0.0551], ["C", "4a", 0, 0, 0], ["P", "4c", 0, 0.7314, 0.25]]}}, "values": {"formation_energy_eV_per_atom": -0.581, "energy_above_hull_meV_per_atom": 53, "cohesive_energy_eV_per_atom": 5.78, "band_gap_eV": 0.0, "states_at_fermi_level_per_eV_per_atom": 0.53, "unenhanced_sommerfeld_coefficient_mJ_per_K2_per_mol_of_atoms": 1.24, "density_g_per_cm3": 6.74, "volume_Å3_per_atom": 12.11, "magnetic_order": "antiferromagnetic", "kind_of_order_is_decided_in_this_method": true, "net_moment_μB_per_formula_unit": 0.0, "dimensions_of_bonding": 3, "is_polar": false, "nearest_neighbours_Å": {"Fe–C": 1.83, "Fe–P": 2.26, "Zr–C": 2.4}, "neighbours": {"Zr": "4 C at 2.40 Å, 3 P (1 at 2.90 and 2 at 2.99 Å), 8 Fe (4 at 3.00 and 4 at 3.04 Å) and 4 Zr (2 at 3.39 and 2 at 3.40 Å)", "Fe": "1 C at 1.83 Å, 3 P (1 at 2.26 and 2 at 2.27 Å), 3 Fe (2 at 2.55 and 1 at 2.63 Å) and 4 Zr (2 at 3.00 and 2 at 3.04 Å) [FeCP₃ tetrahedron, angles 96 to 116°]", "C": "2 Fe at 1.83 Å (180° apart) and 4 Zr at 2.40 Å", "P": "6 Fe (2 at 2.26 and 4 at 2.27 Å) and 3 Zr (1 at 2.90 and 2 at 2.99 Å)"}, "lowest_mixture_of_other_formulas": [{"formula": "ZrFe4P2", "space_group": "P4_2/mnm", "share_of_atoms": 0.7, "formation_energy_eV_per_atom": -0.619, "structure_is_from": "the Materials Project"}, {"formula": "ZrC", "space_group": "Fm-3m", "share_of_atoms": 0.2, "formation_energy_eV_per_atom": -1.003, "structure_is_from": "the Materials Project"}, {"formula": "C", "share_of_atoms": 0.1}], "energy_above_that_mixture_meV_per_atom": 53}, "notes_on_the_results": {"notes": ["Through its 4 C and 3 P, Zr shares faces with 2 Zr, edges with 2 Zr and 10 Fe, and corners with 8 Zr and 6 Fe. Through its 1 C and 3 P, Fe shares edges with 5 Zr and 3 Fe, and corners with 3 Zr and 10 Fe (Fe–P/C–Fe 96 to 180°).", "The formation energy is relative to ω-Zr (lower in r²SCAN than its usual form), ferromagnetic bcc Fe, graphite and black P (measured enthalpies usually start from red P or else from white P, which lies higher)."]}, "run_times": {"relaxation_and_ground_state": ["The learned potential PET-OMat, first guess at the structure, which DFT may not use (10 atoms): 8 s on 4 vCPUs (AMD EPYC).", "r²SCAN single point, 12 runs (10 atoms): from 10 s (400 k-points, light settings) to 41 s (400 k-points, spin-polarised, light settings) on 4 vCPUs (AMD EPYC), summing to 5.4 min.", "r²SCAN single point, 18 runs (spin-polarised): from 7 s (10 atoms, 324 k-points, light settings) to 36 s (20 atoms, 384 k-points) on 16 vCPUs (AMD EPYC), summing to 6.3 min.", "r²SCAN relaxation, 7 runs: from 12 s (10 atoms, 324 k-points, 5 steps) to 63 s (20 atoms, 160 k-points, spin-polarised, 11 steps) on 16 vCPUs (AMD EPYC), summing to 3.2 min.", "r²SCAN single point (10 atoms, 400 k-points, spin-polarised, light settings): 94 s on 16 vCPUs (AMD EPYC).", "r²SCAN single point with band energies (20 atoms, 384 k-points, bands at 192 k-points, spin-polarised): 69 s on 16 vCPUs (AMD EPYC).", "Together these used 3.6 vCPU-hours."]}}